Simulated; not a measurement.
{"formula": "Ho3(SeO3)4F", "space_group": "P6_3mc", "property": "refractive index and optical absorption", "method": {"name": "r²SCAN by independent particles, moved to HSE06's gap, without excitons, local fields, phonons or spin–orbit coupling", "program": "our DFT code", "known_error": "We have no test with 4f electrons held in the core, and in our tests on 54 other crystals with direct gaps over 1.2 eV, it missed the refractive index measured below the gap by 3% on average."}, "notes": ["The 4f electrons of Ho are held in the core, so every transition from or to them is missing, and the real crystal can absorb light below these onsets.", "The remaining notes are on the crystal's structure and ground state.", "Ho is calculated as trivalent, with its 4f electrons held in the core, so their moment and levels are left out. Its PAW file is pslibrary's, regenerated with an added f projector that was set by agreement with VASP.", "The gap in r²SCAN is usually too narrow, but the 4f levels that are left out, above all Pr's and Tb's, can really lie inside a wide gap, and make the real one narrower still."], "values": {"refractive_index_at_long_wavelengths": 1.78, "electronic_permittivity": 3.16, "refractive_index_at_589_nm": 1.8, "refractive_index_at_589_nm_by_polarisation": {"across c": 1.81, "along c": 1.8}, "birefringence_at_long_wavelengths": 0.006, "birefringence_at_589_nm": 0.008, "abbe_number": 44, "onset_of_direct_absorption_at_1_per_μm_eV": 5.83, "onset_above_band_gap_eV": 0.39, "onset_of_direct_absorption_at_10_per_μm_eV": 5.98, "direct_absorption_at_589_nm_per_μm": 0, "efficiency_of_an_ideal_solar_cell_0.5_μm_thick_by_direct_absorption_percent": 0.0}, "structure": {"cell": {"a": 10.316, "c": 6.732}, "sites": [["Ho", "6c", 0.4616, 0.5384, 0], ["Se", "2b", "1/3", "2/3", 0.4367], ["Se", "6c", 0.1551, 0.8449, 0.7702], ["O", "6c", 0.1843, 0.8157, 0.0103], ["O", "6c", 0.4188, 0.5812, 0.3223], ["O", "12d", 0.0809, 0.4163, 0.6967], ["F", "2b", "1/3", "2/3", 0.9509]], "relaxed_in": "r²SCAN", "starting_structure": "a calculated one from the Materials Project"}, "ground_state": {"method": "r²SCAN", "program": "our DFT code", "energy_above_hull_meV_per_atom": 0, "magnetic_order_without_4f_moments": "none"}, "notes_on_the_results": {"notes": ["Every transition is moved up by 1.11 eV, which makes the least direct gap 5.44 eV, as in HSE06. That is also its band gap.", "The transition across r²SCAN's least direct gap, at Γ, is forbidden or nearly so: its Kane energy 2|p|²/m is under 0.01 eV. The first transition at that point whose mean Kane energy is 1 eV or more lies 0.63 eV higher.", "Direct absorption that is under 1 per μm, but can still matter in a thick piece, begins at the least direct gap of 5.44 eV.", "Some polarisation reaches 1 per μm at 5.76 eV, and at 5.86 eV all of them do, a spread of 0.10 eV. By axis, it is first reached at 5.76 eV across c and 5.86 eV along c.", "Up to 12 eV, the mean ε₂, smoothed by 0.1 eV, has peaks of 2.7 at 7.2 eV, 4.2 at 7.8 eV, 4.0 at 9.7 eV and 4.3 at 10.9 eV.", "The onsets share the error of HSE06's gap. In our tests on crystals other than halides to which it gave 4 to 6 eV, HSE06 missed 14 measured band gaps by 0.4 eV on average, nearly always too narrow, and 28 edges of absorption by as much, either way."]}, "run_times": {"this_property": ["Our DFT code, HSE06 single point with band energies (40 atoms, 12 k-points, bands at 5 k-points): 7.1 min on 16 vCPUs (AMD EPYC).", "Our DFT code, r²SCAN single point with independent-particle optics (40 atoms, 45 k-points, 334 bands, k·p interpolation between the k-points): 3.6 min on 4 vCPUs (AMD EPYC).", "Our DFT code, r²SCAN single point with independent-particle optics (40 atoms, 45 k-points, 1 k-point for the optics, 102 empty bands): 2.0 min on 4 vCPUs (AMD EPYC).", "Together these used 2.3 vCPU-hours."]}}